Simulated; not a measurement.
{"formula": "Cr2MnGeN", "space_group": "Pmm2", "property": "relaxed structure and formation energy", "method": {"name": "r²SCAN", "program": "dft", "known_error": "On magnetic metals in our tests, it missed measured formation enthalpies by 0.08 eV per atom and volumes by 2% on average. Its competing phases and elements may have used any of our builds. Put on one zero, their energies agreed within 0.13 meV per atom in nine of ten, but about one magnetic run in fifty ended in another state."}, "notes": ["A learned potential took the relaxation's first steps, and DFT finished it. No distortion of lower symmetry was looked for, except any that an order of spins or orbitals brings, so the crystal may be unstable against one.", "The hull is built from a list of measured and predicted phases of these elements, in the same method. Most of those were relaxed by a learned potential and then loosely by DFT, which in a few left the potential's cell as it was.", "In our tests the cohesive energies of 22 transition metals missed by 0.4 eV per atom on average, and a compound carries its elements' errors in proportion.", "The states at the Fermi level are averaged over about 0.1 eV.", "A label such as Cr1 counts that element's sites, in the structure's order.", "Our list of phases has no other structure of this formula, so none was compared.", "r²SCAN can give a metal moments that are too large, or that the real one lacks, and can choose the wrong order.", "r²SCAN's large moments on Cr made several metals' volumes over 5% too large in our tests.", "r²SCAN puts the magnetic metals Cr, Fe and Co too low in energy beside many of their compounds, so this crystal's energy above the hull may be too high."], "structure": {"cell": {"a": 3.95, "b": 4.034, "c": 4.008}, "sites": [["Cr", "1a", 0, 0, 0], ["Cr", "1b", 0, 0.5, 0.4523], ["Mn", "1c", 0.5, 0, 0.5453], ["Ge", "1d", 0.5, 0.5, 0.0036], ["N", "1a", 0, 0, 0.5016]], "relaxed_in": "r²SCAN", "before_relaxation": {"source": "a calculated one from the Alexandria database", "space_group": "P4/mmm", "cell": {"a": 3.857, "c": 3.831}, "sites": [["Cr", "2e", 0, 0.5, 0.5], ["Mn", "1a", 0, 0, 0], ["Ge", "1c", 0.5, 0.5, 0], ["N", "1b", 0, 0, 0.5]]}}, "values": {"formation_energy_eV_per_atom": -0.331, "energy_above_hull_meV_per_atom": 79, "cohesive_energy_eV_per_atom": 4.1, "band_gap_eV": 0.0, "states_at_fermi_level_per_eV_per_atom": 0.42, "unenhanced_sommerfeld_coefficient_mJ_per_K2_per_mol_of_atoms": 0.98, "density_g_per_cm3": 6.38, "volume_Å3_per_atom": 12.77, "magnetic_order": "antiferromagnetic", "kind_of_order_is_decided_in_this_method": true, "net_moment_μB_per_formula_unit": 0.0, "dimensions_of_bonding": 3, "is_polar": true, "nearest_neighbours_Å": {"Mn–N": 1.98, "Cr–N": 2.0, "Cr–Ge": 2.67}, "neighbours": {"Cr1": "2 N at 2.00 and 2.01 Å (180° apart), 4 Mn (2 at 2.69 and 2 at 2.95 Å), 4 Cr (2 at 2.71 and 2 at 2.98 Å) and 4 Ge at 2.82 Å", "Cr2": "2 N at 2.03 Å (169° apart), 4 Ge (2 at 2.67 and 2 at 2.96 Å), 4 Cr (2 at 2.71 and 2 at 2.98 Å) and 4 Mn at 2.85 Å", "Mn": "2 N at 1.98 Å (170° apart), 8 Cr (2 at 2.69, 4 at 2.85 and 2 at 2.95 Å) and 4 Ge (2 at 2.73 and 2 at 2.96 Å)", "Ge": "8 Cr (2 at 2.67, 4 at 2.82 and 2 at 2.96 Å) and 4 Mn (2 at 2.73 and 2 at 2.96 Å) [cuboctahedron]", "N": "2 Mn at 1.98 Å and 4 Cr (1 at 2.00, 1 at 2.01 and 2 at 2.03 Å) [NMn₂Cr₄ octahedron, angles 84 to 96°]"}, "shortest_distances_of_other_pairs_Å": {"Mn–Mn": 3.95, "Ge–Ge": 3.95}, "lowest_mixture_of_other_formulas": [{"formula": "CrN", "space_group": "Fm-3m", "share_of_atoms": 0.4, "formation_energy_eV_per_atom": -0.862, "structure_is_from": "the Materials Project"}, {"formula": "Mn5Ge3", "space_group": "P6_3/mcm", "share_of_atoms": 0.32, "formation_energy_eV_per_atom": -0.193, "structure_is_from": "the Materials Project"}, {"formula": "Cr5Ge3", "space_group": "I4/mcm", "share_of_atoms": 0.213, "formation_energy_eV_per_atom": -0.012, "structure_is_from": "the Materials Project"}, {"formula": "Cr", "share_of_atoms": 0.067}], "energy_above_that_mixture_meV_per_atom": 79}, "notes_on_the_results": {"notes": ["The crystal's relaxation began in space group P4/mmm with 5 atoms in the primitive cell, and didn't keep that symmetry.", "The formation energy is relative to antiferromagnetic bcc Cr, antiferromagnetic δ-Mn (lower in r²SCAN than its usual form), diamond Ge and N₂ molecules."]}, "run_times": {"relaxation_and_ground_state": ["The learned potential PET-OMat, first guess at the structure, which DFT may not use (5 atoms): 7 s on 4 vCPUs (Intel Xeon).", "r²SCAN single point (5 atoms, 150 k-points, spin-polarised): 47 s on 4 vCPUs (Intel Xeon).", "r²SCAN relaxation, 2 runs (5 atoms, spin-polarised): 27 s (588 k-points, 5 steps) and 35 s (686 k-points, 14 steps) on 4 vCPUs (Intel Xeon).", "r²SCAN relaxation, 7 runs (spin-polarised): from 9 s to 48 s (both of those: 10 atoms, 294 k-points, 7 steps) on 16 vCPUs, summing to 3.0 min.", "r²SCAN single point, 15 runs (spin-polarised): from 8 s (5 atoms, 588 k-points, light settings) to 52 s (10 atoms, 320 k-points, light settings) on 4 vCPUs (Intel Xeon), summing to 5.3 min.", "r²SCAN single point, 2 runs (10 atoms, spin-polarised): 9 s (245 k-points, light settings) and 15 s (700 k-points) on 16 vCPUs.", "r²SCAN single point with band energies (10 atoms, 700 k-points, bands at 292 k-points, spin-polarised): 17 s on 16 vCPUs (AMD EPYC).", "Together these used 87 vCPU-minutes."]}}